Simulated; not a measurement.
{"formula": "Mg4RhGa", "space_group": "I4/mcm", "property": "orbital make-up of the electronic states", "method": {"name": "r²SCAN, with Löwdin's projections of the states", "program": "our DFT code", "known_error": "In our tests on 61 crystals, our DFT code and VASP agreed within 0.05 eV on a centre and 1 point on a share nine times in ten, but another choice of orbitals often changes a share by 10 to 60% of itself, and typically moves a centre by 0.1 eV, or by 0.3 for an early metal's d and 0.7 for a metal's p."}, "notes": ["Our DFT code projects the states on free atoms' orbitals, made orthogonal by Löwdin's method, and our own script averages over energy, so counts and shares are approximate.", "A shell's centre is the mean energy of the middle 80% of its filled states, over all its element's atoms, and its marks are the means around their 10% and 90% points. Its count includes its share of the bonds, so a formally empty shell has one too.", "Energies are from the Fermi level, and states are counted down to −12 eV, or −17 for Ga 4s and Ga 4p. A shell may have gaps between its marks, so its centre is a mean and needn't be a level. Weight in a distant band can pull a mark far out, and the centre too.", "Densities of states are of both spins, and are converged to about 5%, except beside narrow peaks and in dips. Those at the Fermi level are averaged over about 0.1 eV, so beside a steep edge they take in its tail."], "caution": "Some of these results are doubtful; see the notes after them.", "structure": {"cell": {"a": 6.51, "c": 10.872}, "sites": [["Mg", "16l", 0.1726, 0.6726, 0.1377], ["Rh", "4a", 0, 0, 0.25], ["Ga", "4c", 0, 0, 0]], "relaxed_in": "r²SCAN", "starting_structure": "a calculated one from the Alexandria database"}, "values": {"filled_shells": {"Rh 4d": {"electrons_per_atom": 8.9, "centre_eV": -2.47, "lower_mark_eV": -3.5, "upper_mark_eV": -1.2}, "Ga 4s": {"electrons_per_atom": 1.5, "centre_eV": -6.82, "lower_mark_eV": -8.1, "upper_mark_eV": -3.2}, "Ga 4p": {"electrons_per_atom": 3.5, "centre_eV": -2.58, "lower_mark_eV": -4.9, "upper_mark_eV": -0.5}}, "states_at_the_fermi_level_per_eV_per_atom": 0.33, "mean_states_per_eV_per_atom_in_ranges_from_the_fermi_level": {"−1.5 to 0 eV": 0.44, "−0.3 to 0 eV": 0.41, "0 to 0.3 eV": 0.3, "0 to 1.5 eV": 0.35}, "shares_at_the_fermi_level_percent": {"Ga 4p": 27, "Rh 4d": 19, "Ga 4s": 2, "the rest": 52}, "states_at_the_fermi_level_per_eV_per_atom_of_its_element": {"Rh 4d": 0.39, "Ga 4s": 0.039, "Ga 4p": 0.53}}, "ground_state": {"method": "r²SCAN", "program": "our DFT code", "energy_above_hull_meV_per_atom": 66, "magnetic_order": "none"}, "notes_on_the_results": {"notes": ["Within 1.5 eV of the Fermi level the density of states, per eV and atom and averaged over about 0.1 eV, is highest (0.56) at −1.40 eV. Within 1.5 eV of the Fermi level it is lowest (0.29) at +0.25 eV.", "The rest of the states lies in shells that aren't named, such as most elements' outer s, or in no orbital, as between the atoms. At the Fermi level it is so large that the named shells are a poor description. Most metals' empty p shells aren't projected on, so their neighbours' counts and shares take in part of that weight."]}, "run_times": {"this_property": ["Our DFT code, r²SCAN single point with density of states (12 atoms, 7×7×7 k-mesh, 12×12×12 k-mesh for the density of states): 34 s on 16 vCPUs (Intel Xeon)."]}}